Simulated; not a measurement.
{"formula": "HfMn2", "space_group": "P6_3/mmc", "property": "relaxed structure and ground state", "method": {"name": "optB86b-vdW", "program": "VASP 6.6.1", "in_general": "The crystal is relaxed with density functional theory in VASP, a plane-wave PAW code, using optB86b-vdW, a nonlocal van der Waals functional, with spin. DFT starts from a learned potential's guess (PET-MAD or PET-OMat) where that lies near the starting structure, and from the starting structure too where the guess goes far. A few collinear magnetic orders are tried wherever a moment survives, and the relaxation keeps the starting symmetry unless such an order lowers it. All this is at 0 K, for perfectly ordered crystals, without zero-point energy, spin–orbit coupling or a Hubbard U. VASP gives the energies, forces and stresses, and our own optimiser moves the atoms and the cell, with the stress corrected for the finite cutoff.", "caveats": ["This functional's exchange is a GGA's, which makes a magnetic insulator's gap far too narrow, or closes it. In our test rev-vdW-DF2 gave NiCl₂ 1.0 eV, where HSE06 gave 4.2."]}, "notes": ["This functional's exchange is a GGA's, which makes a magnetic insulator's gap far too narrow, or closes it. In our test rev-vdW-DF2 gave NiCl₂ 1.0 eV, where HSE06 gave 4.2."], "structure": {"cell": {"a": 4.856, "c": 8.076}, "sites": [["Hf", "4f", "1/3", "2/3", 0.0634], ["Mn", "2a", 0, 0, 0], ["Mn", "6h", 0.8292, 0.6584, 0.25]], "relaxed_in": "optB86b-vdW", "starting_structure": "a measured one from the Crystallography Open Database", "before_relaxation": {"space_group": "P6_3/mmc", "cell": {"a": 4.995, "c": 8.213}, "sites": [["Hf", "4f", "1/3", "2/3", 0.063], ["Mn", "2a", 0, 0, 0], ["Mn", "6h", 0.833, 0.666, 0.25]]}}, "values": {"volume_Å3_per_atom": 13.74, "density_g_per_cm3": 11.62, "formation_energy_eV_per_atom": -0.296, "band_gap_eV": 0.0, "magnetic_order": "ferromagnetic", "net_spin_moment_μB_per_formula_unit": 1.05, "largest_atomic_spin_moment_μB": 0.96}, "measured": ["Measured at an unlisted temperature: a = 4.995 Å and c = 8.213 Å (Wernick and Haszko, Journal of Physics and Chemistry of Solids 18, 207, 1961; COD 1523075). The relaxed volume is 7.1% smaller. In the measured cell, the relaxed fractional coordinates put every atom within 0.04 Å of its measured place."], "notes_on_the_results": {"notes": ["Relaxed HfMn₂: space group P6_3/mmc, 12 atoms in the primitive cell, 13.74 Å³ per atom, 11.62 g/cm³", "Neighbours: Hf has 12 Mn (3 at 2.85, 6 at 2.86 and 3 at 2.88 Å) and 4 Hf (3 at 2.98 and 1 at 3.01 Å). Mn1 has 6 Mn at 2.48 Å and 6 Hf at 2.85 Å [icosahedron]. Mn2 has 6 Mn (2 at 2.37, 2 at 2.48 and 2 at 2.49 Å) and 6 Hf (4 at 2.86 and 2 at 2.88 Å) [icosahedron].", "Formation energy: −0.296 eV per atom, from hcp Hf (space group P6_3/mmc) and antiferromagnetic γ-Mn (space group I4/mmm, not its usual form).", "Magnetism: ferromagnetic, with a net moment of 1.05 μB per formula unit (μ₀M = 0.298 T). The moments within atomic spheres, whose radii are about 0.4 of each atom's shortest bond and so grow with it, are Hf −0.08, Mn1 0.96, Mn2 0.46 μB.", "This is the lowest state found from 30 collinear starts. On the structure relaxed from parallel spins, rougher runs with fewer k-points give the states these energies in meV per magnetic atom, by the share of pairs that are opposed: parallel, −10.8; parallel (0.3 μB on only half of the Mn), −2.4; all of Mn1–Mn1 at 4.02 Å and none at 4.85 Å (0.5 μB on only 1/4 of the Mn), −0.8; no moments, 0. With each relaxed and with the full k-points, the best other state lies 12.4 meV per magnetic atom higher. The list leaves out further states, from −0.7 up. The atoms that count as magnetic here are 1/4 of the Mn.", "Band gap (optB86b-vdW): none, so it is a metal. The density of states at the Fermi level, averaged over about 0.1 eV, is 1.26 per eV per atom. Its spin polarisation is 30%, in favour of the majority spin."]}, "run_times": {"this_calculation": ["VASP, optB86b-vdW single point, 35 runs (12 atoms): from 79 s (192 k-points, light settings) to 54 min (196 k-points, spin-polarised, light settings) on 16 vCPUs, summing to 6.8 h.", "VASP, optB86b-vdW single point, 4 runs (24 atoms, 96 k-points, spin-polarised, light settings): 22 to 35 min each on 32 vCPUs (AMD EPYC), summing to 1.9 h.", "The learned potential PET-OMat, finite-difference Hessian to precondition DFT's relaxation, 12 runs: from 7 s to 12 s (both of those: 12 atoms) on 4 vCPUs, summing to 1.9 min.", "VASP, optB86b-vdW relaxation, 10 runs (12 atoms): from 8.4 min (320 k-points, 4 steps) to 62 min (144 k-points, spin-polarised, 11 steps) on 16 vCPUs, summing to 4.9 h.", "VASP, optB86b-vdW relaxation, 2 runs (24 atoms, 54 k-points, spin-polarised): 2.2 h (10 steps) and 2.3 h (9 steps) on 32 vCPUs (AMD EPYC).", "VASP, optB86b-vdW single point with band energies (12 atoms, 320 k-points, bands at 88 k-points, spin-polarised): 29 min on 16 vCPUs (AMD EPYC).", "Together these used 400 vCPU-hours."]}}